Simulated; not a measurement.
{"property": "charge levels of a point defect", "host": "SiGe, ordered as zinc blende (the real alloy is random)", "formula": "SiGe", "space_group": "F-43m", "defect": "Ga on a site of Si", "symbol": "Ga_Si", "method": "The defects' values and the gaps are calculated by DFT, and not measured. The main ones are the hybrid HSE06's, with r²SCAN's beside them where those were obtained. The program is the DFT code, a plane-wave PAW code, at 420 eV, with one mean-value k-point in each supercell. In every functional the cell is held at r²SCAN's lattice, and the host's sites and the distances between them are r²SCAN's. At each charge r²SCAN relaxed many starts in the small cell (sites, bonds made or broken, spins and random moves), and the best of those in the main cell. HSE06 then relaxed the best few at the charges that might be stable, with further starts where a carrier might settle on one atom. In the main cell the lowest states' energies add r²SCAN's change from that k-point to a 2×2×2 mesh. Charged cells have Kumagai and Oba's correction (Phys. Rev. B 89, 195205), by our own code, with the static permittivity. Band edges are the perfect crystal's in the same functional, a hybrid's from a coarse mesh plus r²SCAN's change to a fine one, and they aren't shifted to the measured gap. As a check of the size, r²SCAN's lowest structures were relaxed again in the large cell. There is no spin–orbit coupling, dispersion term or vibrational energy. Each run's spin is collinear and fixed. Open shells with no net spin were tried only on dangling bonds in a covalent crystal, or where some moments had turned over by themselves. Holes on separate anions were mostly tried only with parallel spins, so their net spin is undecided.", "known_error": "Against 60 measured levels of pairs, most of them in Si and none a deep one in an oxide, this method's HSE06 missed by 0.09 eV on average and by at most 0.42, so close levels or spins may be in the wrong order, and 14 of the 60 came out metastable or at or beyond a band's edge. Against 18 measured binding energies HSE06 missed by 0.21 eV on average and by at most 0.74, nearly always binding too strongly. Other functionals' values weren't checked against measurements. Levels in wide-gap oxides and nitrides are probably less sure, since they move with the share of exact exchange. The large cell moved about 95% of r²SCAN's levels and bindings by 0.09 eV or less, though it tends to move a layered host's further. Searching 61 defects again, with three times the random moves, found a lower state in HSE06 for 5 of them, by 0.2 to 0.5 eV, and at 7 of 183 stable charges.", "definitions": "Each charge has the lowest sites, shape and spin that were found for it, so a level may join states on unlike sites. Levels are thermodynamic. Stable charges, structures and unlabelled values are HSE06's. A level at or just beyond an edge is of a localised state, and may lie inside the real gap, above all where HSE06's is too narrow. Another functional's values are for the same charges, from its own valence band, and may lie outside its own gap. They're left out where no such state was obtained in it, or its lowest isn't counted. A state isn't counted if a carrier has over 30% of its weight spread on the far half of the atoms, so shallow, hydrogen-like levels are missing, and such a donor or acceptor shows as charged across the gap. Nor is one in which the host breaks down at an extreme charge, by joining its anions with more holes than the parts bring or by further atoms leaving their sites, though most that have a milder charge's shape do count, as do most pairs with v_O at +2. Such states weren't searched in full. A state's energy is its cell's less the perfect cell's, with its electrons exchanged at the valence band's top and no reservoir for its atoms. Its nearest atoms are in Å from its middle. An atom's moment is the spin in its share of the cell, which can be a neighbour's dangling bond's. A small v is a vacancy.", "notes_with_values_in_HSE06_unless_they_name_another_method": [], "band_gap_eV": {"HSE06": 1.1, "r2SCAN": 0.77}, "stable_charges_in_HSE06": [-1], "charge_transition_levels": [], "states": [{"method": "HSE06, with r²SCAN's change to the finer mesh in its energy", "charge": -1, "stable_for_fermi_levels_eV": [0.0, 1.1], "net_spin_μB": 0, "structure": "One Ga lies on a 4-fold site of Si, with 4 Ge at 2.42 to 2.43 Å.", "energy_eV": {"HSE06": -3146.555}, "of_which_Kumagai_Oba_correction_eV": 0.085, "nearest_atoms": ["Ga 0.00 0.00 0.00", "Ge -1.40 -1.40 -1.40", "Ge 1.40 1.40 -1.40", "Ge -1.40 1.40 1.40", "Ge 1.40 -1.40 1.40"]}], "search": {"charges_tried": [-3, -2, -1, 0, 1], "r2SCAN_relaxations_in_the_small_cell": 147, "r2SCAN_relaxations_in_the_main_cell": 6, "HSE06_relaxations": 1}, "host_crystal": {"lattice": "relaxed in r²SCAN", "primitive_cell_Å": ["2.7725 -2.7725 0.0000", "-2.7725 0.0000 -2.7724", "2.7725 2.7725 0.0000"], "atoms_Å": ["Ge 2.7725 2.7725 0.0000", "Si 1.3863 -1.3863 -1.3862"], "static_permittivity_in_r2SCAN_xx_yy_zz": [13.0, 13.0, 13.0], "supercells": {"small": {"atoms": 64, "nearest_image_Å": 11.1}, "main": {"atoms": 216, "nearest_image_Å": 16.6, "matrix": [[3, 6, 3], [3, 0, 3], [3, 0, -3]], "k_point": [0.23, -0.23, -0.25]}, "large": {"atoms": 512, "nearest_image_Å": 22.2}}}, "run_times": ["search of many r²SCAN relaxations, four at a time, in the small cell, 5 runs (64 atoms): 420 to 790 s each on 16 vCPUs (AMD EPYC).", "r²SCAN relaxation, in the main cell, 3 runs: 5 s each on one H100.", "r²SCAN relaxation, in the main cell, 4 runs: 97 to 225 s each on 16 vCPUs (AMD EPYC).", "HSE06 band edges, in the primitive cell (2 atoms): 12 s on 32 vCPUs (AMD EPYC).", "r²SCAN band edges, in the primitive cell, 2 runs (2 atoms): 7 to 19 s each on 32 vCPUs (AMD EPYC).", "HSE06 relaxation, in the main cell, 2 runs: 10 to 12 s each on one H100.", "r²SCAN single point, in the main cell on 2×2×2 k-points, 3 runs: 7 to 8 s each on one H100.", "r²SCAN single point, in the main cell: 4 s on one H100.", "r²SCAN relaxation, in the large cell, 2 runs: 13 to 14 s each on one H100."]}